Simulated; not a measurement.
{"property": "migration barrier of a dopant or an impurity", "host": "Si2N2O", "host_structure": "orthorhombic", "guest": "Pd", "defect": "interstitial Pd", "charge": 1, "unpaired_electrons": 1, "choice_of_charge": "A rough first look in r²SCAN tried the charges +2, +1 and 0. This one was taken as the lowest of those over part of the gap. It needn't be the stable one at a given Fermi level.", "definition": "The highest point of the lowest path that was found on which the guest can travel without end in at least one direction, counted from the defect's lowest form (a form is a relaxed local minimum), at a fixed charge and spin. As for diffusion in equilibrium, the path needn't pass through that form, though a guest that starts there has to get out of it first. The guest may take a host atom's site while that atom stays beside it (within 3.3 Å for the lowest form, unless the path has a lower one, and about 4.7 Å on the way, or 0.3 Å more in the larger cell). It leaves out the energy to form the defect, and any trapping at others.", "method": "Plane-wave PAW DFT in our DFT code, on the host's r²SCAN lattice, with the supercell fixed and all atoms free. Forms were relaxed from many starts and joined by climbing-image elastic bands, in r²SCAN at 420 eV, in 80 sites with one mean-value k-point. The search then went on from its low forms and hops in 240 sites with the Γ point. In all it took 122 relaxations and 66 bands in r²SCAN. r²SCAN's barrier is from single points on the deciding structures, at 520 eV with one mean-value k-point. HSE06's adds to each of those the change from r²SCAN to HSE06 in the 80-site cell, where both relaxed the forms and the bands. HSE06 had no search of its own. The number of unpaired electrons was held, and a path on which it changes could be lower. A charged cell has a uniform background, and no correction, which would nearly cancel in a barrier. There is no zero-point, thermal, spin–orbit or added dispersion term.", "known_errors": "Against measured barriers of interstitials, r²SCAN missed 13 in covalent semiconductors, mostly silicon, by 0.11 eV on average (at worst 0.75 too low); 5 of H, Li and He in TiO₂, SnO₂ and In₂O₃ by 0.42 eV on average (at worst 1.15 too low); and 10 loosely measured ones, most in nitrides, by 0.43 eV on average (at worst 1.15 too low). HSE06 did about as well. None was of a halogen or in HfO₂, ZrO₂ or Al₂O₃, and a measured barrier can include trapping or be along a harder direction. The search can miss a lower form or path. A second one, with other random starts and twice the effort, moved 3 of 97 barriers by over 0.1 eV. VASP, on the same structures, came within 0.02 eV of 18 r²SCAN barriers of closed-shell defects in hosts with a gap, on average, and 0.11 at worst.", "migration_barrier_eV": {"r2SCAN": 0.32, "HSE06": 0.29}, "r2SCAN_barrier_is_for_travel": "along [0 0 1]", "directions": {"about": "These are r²SCAN's as relaxed, and those by extent count from form A. Directions and planes are in the conventional cell, and stand for their equivalents, which together may span more dimensions than one path does. All but the lowest had a lighter search, and so are upper bounds.", "r2SCAN_barriers_by_extent_of_travel_eV": {"along [0 0 1]": 0.32}}, "path": {"about": "Structures and energies here are r²SCAN's as relaxed, before the final single points, and energies count from form A. A letter stands for all of a form's copies by symmetry, and a hop may be taken either way. Up to five of the lowest forms are listed, with those on the path. Other atoms than those named may lie well off their sites.", "forms": {"A": {"r2SCAN_energy_eV": 0.0, "is": "Pd between the sites. Nearest to the guest are 1 N at 2.25 Å, 1 O at 2.26 Å, 2 N at 2.49 to 2.57 Å, 2 O at 2.67 to 2.76 Å and 1 Si at 2.67 Å."}, "B": {"r2SCAN_energy_eV": 0.13, "is": "Pd between the sites. Nearest to the guest are 2 O at 2.09 to 2.14 Å and 2 N at 2.57 Å."}, "C": {"r2SCAN_energy_eV": 0.17, "is": "Pd between the sites. Nearest to the guest are 3 O at 2.27 to 2.62 Å and 2 N at 2.39 to 2.40 Å."}}, "hops": [{"hop": 1, "between": ["A", "B"], "largest_moves": "Pd by 1.3 Å", "r2SCAN_energies_along_it_eV": [0.0, 0.11, 0.32, 0.19, 0.13], "is_the_highest": true, "its_moments_or_occupations_change_on_the_way": true}, {"hop": 2, "between": ["B", "A"], "largest_moves": "Pd by 1.4 Å", "r2SCAN_energies_along_it_eV": [0.13, 0.17, 0.22, 0.06, 0.0]}], "a_sequence_of_hops_that_repeats": [1, 2], "at_the_highest_saddle": "Nearest to the guest are 2 O at 2.13 to 2.32 Å, 1 N at 2.39 Å and 1 N at 2.63 Å."}, "r2SCAN_as_relaxed_by_sites_in_the_supercell_eV": {"80": 0.32, "240": 0.32, "80, for the larger cell's form and saddle": 0.32}, "structures": {"about": "The cells are the host's r²SCAN ones. The atoms are those within 4.5 Å of the guest, in Å from it, as r²SCAN relaxed them. The saddle needn't lie beside the lowest form.", "space_group": "Cmc2_1 (36)", "conventional_cell_ang": [[8.884, 0.0, 0.0], [0.0, 5.501, 0.0], [0.0, 0.0, 4.856]], "supercell_ang": [[8.884, 11.003, 0.0], [8.884, -11.003, 0.0], [8.884, 0.0, -14.568]], "lowest_form": ["Pd 0.00 0.00 0.00", "N 1.63 -1.50 -0.39", "O -0.30 2.24 0.14", "N 2.13 1.22 -0.38", "N -2.10 -1.43 -0.37", "O -0.26 -1.09 -2.43", "Si 2.63 -0.27 0.40", "O -0.26 -1.00 2.56", "Si 1.31 -1.38 -2.11", "Si 1.30 2.55 0.40", "N 2.26 -0.12 2.07", "N -2.78 1.29 -0.38", "Si -1.84 -1.34 -2.10", "Si -3.14 -0.23 0.38", "Si -1.90 2.56 0.39", "Si 1.30 -3.05 0.39", "O -0.27 -3.36 0.13", "Si 1.31 -1.35 2.82", "N -2.76 -0.08 2.05", "Si -1.83 -3.00 0.38", "Si 2.58 1.40 -2.07", "N 2.24 -0.12 -2.81", "Si -1.84 -1.33 2.82", "N 1.67 2.64 2.06", "N 1.67 -2.86 2.05", "N -2.77 -0.09 -2.81", "Si -3.14 1.42 -2.06", "N -2.23 2.67 2.06", "Si 2.61 1.41 2.82", "N -2.21 -2.83 2.05", "N 1.65 2.64 -2.81", "O 4.18 -0.57 0.10", "N 1.69 4.01 -0.38", "N 1.70 -2.88 -2.82", "N -2.21 2.66 -2.81", "Si -3.15 1.42 2.82"], "highest_saddle": ["Pd 0.00 0.00 0.00", "O 0.16 -2.00 0.72", "O 0.11 1.45 -1.80", "N -2.21 -0.88 0.10", "N -1.86 1.86 0.10", "N 2.04 1.78 0.12", "N 2.60 -0.95 0.12", "Si -1.50 1.74 -1.59", "Si -1.47 -2.24 0.91", "Si 1.72 1.70 -1.58", "Si -2.75 0.60 0.89", "Si 1.78 -2.25 0.91", "Si 3.01 0.56 0.89", "Si -2.71 -1.07 -1.58", "O 0.13 1.33 3.04", "N -2.37 0.45 -2.33", "N 2.60 0.42 -2.32", "N -2.38 0.44 2.55", "Si 2.99 -1.09 -1.57", "N 2.63 0.41 2.55", "O 0.13 3.64 0.62", "N -1.79 -2.32 -2.32", "Si -1.45 3.36 0.88", "Si 1.69 3.32 0.88", "N 2.06 -2.33 -2.31", "N -1.84 -2.33 2.56", "Si -1.44 1.68 3.31", "Si 1.70 1.66 3.31", "N 2.12 -2.35 2.57", "N -1.86 -3.69 0.11", "N 2.11 -3.72 0.11", "N -1.84 3.22 -2.34", "Si -1.45 -3.84 -1.56", "O -4.31 0.83 0.61", "Si -2.76 -1.07 3.31", "N -1.81 3.19 2.55", "N 2.10 3.19 -2.32", "Si 1.71 -3.85 -1.56"]}, "warnings_in_any_run_including_those_set_aside": {"cutoff_below_recommended": "The cutoff of 420 eV is below the recommended 500 eV.", "changed_orbitals": "An atom's p, d or f electrons moved to other orbitals or atoms between two SCF runs.", "lost_moment": "An atom or the cell lost its initial magnetic moment.", "changed_spin": "The magnetic moment of an atom or the cell changed by 0.2 Bohr magnetons between two SCF runs.", "neb_electronic_states": "The barrier may be based on energies from two different electronic states.", "barrier_in_doubt": "The path is highest at an end point, so it has no barrier, to the accuracy of force_tolerance.", "neb_end_point": "The last end point is at least 0.128 eV higher than another geometry on the same side of the energy maximum, so the barrier from this end point is underestimated."}, "run_times": ["a first look at one charge, with several r²SCAN relaxations side by side, in our DFT code (81 atoms): 221 s on 16 vCPUs (AMD EPYC).", "a stretch of the search, which is many r²SCAN relaxations and elastic bands, in our DFT code, 4 runs (81 to 241 atoms): 1,980 to 6,819 s each on 16 vCPUs (AMD EPYC).", "r²SCAN single point, in our DFT code, 2 runs (81 atoms): 16 s each on 16 vCPUs (AMD EPYC).", "r²SCAN single point, at the higher cutoff and on the finer mesh, in our DFT code, 5 runs (241 atoms): 74 to 119 s each on 16 vCPUs (AMD EPYC).", "relaxations in r²SCAN and then in HSE06, in our DFT code, 3 runs (81 atoms): 129 to 190 s each on 16 vCPUs (AMD EPYC).", "elastic bands in r²SCAN and then in HSE06, with their ends' relaxations, in our DFT code, 2 runs (81 atoms): 449 to 845 s each on 16 vCPUs (AMD EPYC).", "HSE06 single point, in our DFT code (81 atoms): 78 s on 16 vCPUs (AMD EPYC)."]}